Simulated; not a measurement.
{"formula": "Sc2Mn2Sn2C", "space_group": "C2/m", "property": "relaxed structure and formation energy", "method": {"name": "r²SCAN", "program": "dft", "known_error": "On magnetic metals in our tests, it missed measured formation enthalpies by 0.08 eV per atom and volumes by 2% on average. Its competing phases and elements may have used any of our builds. Put on one zero, their energies agreed within 0.13 meV per atom in nine of ten, but about one magnetic run in fifty ended in another state."}, "notes": ["A learned potential took the relaxation's first steps, and DFT finished it. No distortion of lower symmetry was looked for, except any that an order of spins or orbitals brings, so the crystal may be unstable against one.", "The values with spin–orbit coupling rest on a further run, with no atom moved and the spins started along c. All the others leave it out.", "The hull is built from a list of measured and predicted phases of these elements, in the same method. Most of those were relaxed by a learned potential and then loosely by DFT, which in a few left the potential's cell as it was.", "In our tests the cohesive energies of 22 transition metals missed by 0.4 eV per atom on average, and a compound carries its elements' errors in proportion.", "The states at the Fermi level are averaged over about 0.1 eV.", "Our list of phases has no other structure of this formula, so none was compared.", "r²SCAN puts grey tin, the reference for Sn, about 0.1 eV per atom too far below white tin, the metal (against the real difference in Mehl et al., arXiv:2010.07168). So a metal's formation energy can be about 0.1 eV too high for each Sn atom, as our fit to measured intermetallics also finds, with a wide scatter. That changes its energy above the hull only where elemental Sn is a competing phase.", "r²SCAN can give a metal moments that are too large, or that the real one lacks, and can choose the wrong order."], "structure": {"cell": {"a": 11.48, "b": 3.342, "c": 7.379, "beta": 118.06}, "sites": [["Sc", "4i", 0.4606, 0, 0.7633], ["Mn", "4i", 0.1816, 0, 0.0504], ["Sn", "4i", 0.1545, 0, 0.6403], ["C", "2a", 0, 0, 0]], "relaxed_in": "r²SCAN", "before_relaxation": {"source": "a calculated one from the Alexandria database", "space_group": "C2/m", "cell": {"a": 10.901, "b": 3.435, "c": 7.234, "beta": 118.68}, "sites": [["Sc", "4i", 0.4657, 0, 0.7642], ["Mn", "4i", 0.1864, 0, 0.0518], ["Sn", "4i", 0.1597, 0, 0.6478], ["C", "2a", 0, 0, 0]]}}, "values": {"formation_energy_eV_per_atom": -0.436, "energy_above_hull_meV_per_atom": 38, "cohesive_energy_eV_per_atom": 4.53, "band_gap_eV": 0.0, "states_at_fermi_level_per_eV_per_atom": 0.37, "unenhanced_sommerfeld_coefficient_mJ_per_K2_per_mol_of_atoms": 0.88, "density_g_per_cm3": 5.97, "volume_Å3_per_atom": 17.84, "magnetic_order": "antiferromagnetic", "kind_of_order_is_decided_in_this_method": true, "net_moment_μB_per_formula_unit": 0.0, "formation_energy_with_spin_orbit_eV_per_atom": -0.436, "band_gap_with_spin_orbit_eV": 0.0, "states_at_fermi_level_with_spin_orbit_per_eV_per_atom": 0.38, "dimensions_of_bonding": 3, "is_polar": false, "nearest_neighbours_Å": {"Mn–C": 1.94, "Sc–C": 2.3, "Mn–Sn": 2.74}, "neighbours": {"Sc": "2 C at 2.30 Å (93° apart), 4 Mn (2 at 2.94 and 2 at 3.08 Å), 5 Sn (2 at 3.12, 1 at 3.19 and 2 at 3.24 Å) and 3 Sc (1 at 3.17 and 2 at 3.34 Å)", "Mn": "1 C at 1.94 Å, 2 Mn at 2.63 Å, 3 Sn (2 at 2.74 and 1 at 2.89 Å) and 4 Sc (2 at 2.94 and 2 at 3.08 Å)", "Sn": "3 Mn (2 at 2.74 and 1 at 2.89 Å), 5 Sc (2 at 3.12, 1 at 3.19 and 2 at 3.24 Å) and 3 Sn (1 at 3.16 and 2 at 3.34 Å)", "C": "2 Mn at 1.94 Å (180° apart) and 4 Sc at 2.30 Å [CMn₂Sc₄ octahedron, angles 87 to 93°]"}, "lowest_mixture_of_other_formulas": [{"formula": "Sc2SnC", "space_group": "P6_3/mmc", "share_of_atoms": 0.571, "formation_energy_eV_per_atom": -0.786, "structure_is_from": "OQMD"}, {"formula": "Mn3Sn2", "space_group": "Pnma", "share_of_atoms": 0.238, "formation_energy_eV_per_atom": -0.062, "structure_is_from": "the Materials Project"}, {"formula": "Mn3Sn", "space_group": "Pm-3m", "share_of_atoms": 0.191, "formation_energy_eV_per_atom": -0.056, "structure_is_by_analogy": true}], "energy_above_that_mixture_meV_per_atom": 38}, "notes_on_the_results": {"notes": ["The formation energy is relative to hcp Sc (ferromagnetic in r²SCAN, unlike the real metal; the moments lower that metal by about 40 meV per Sc atom), antiferromagnetic δ-Mn (lower in r²SCAN than its usual form), grey Sn and graphite.", "The Mn₃Sn in the mixture lies 17 meV per atom below a measured form, which is in space group P6_3/mmc (COD 1522909)."]}, "run_times": {"relaxation_and_ground_state": ["The learned potential PET-OMat, first guess at the structure, which DFT may not use (7 atoms): 9 s on 4 vCPUs (AMD EPYC).", "r²SCAN single point, 17 runs (7 atoms): from 9 s (288 k-points, light settings) to 23 s (240 k-points, spin-polarised, light settings) on 4 vCPUs (AMD EPYC), summing to 4.4 min.", "r²SCAN single point, 22 runs (spin-polarised): from 9 s (14 atoms, 120 k-points, light settings) to 30 s (14 atoms, 432 k-points) on 16 vCPUs (AMD EPYC), summing to 5.5 min.", "r²SCAN relaxation, 14 runs (spin-polarised): from 10 s (7 atoms, 288 k-points, 2 steps) to 47 s (14 atoms, 225 k-points, 9 steps) on 16 vCPUs (AMD EPYC), summing to 5.3 min.", "r²SCAN single point with band energies (14 atoms, 432 k-points, bands at 261 k-points, spin-polarised): 76 s on 16 vCPUs (AMD EPYC).", "r²SCAN single point with density of states (14 atoms, 96 k-points, 768-point k-mesh for the density of states, spin-polarised): 33 s on 16 vCPUs (AMD EPYC).", "r²SCAN+SOC single point with density of states (14 atoms, 96 k-points, 768-point k-mesh for the density of states): 2.8 min on 16 vCPUs (AMD EPYC).", "Together these used 4.4 vCPU-hours."]}}